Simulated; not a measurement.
{"material": "amorphous Ga₀.₇La₀.₃O₁.₂₉N₀.₁₄ on GaN", "family": "amorphous insulators on GaN and silicon carbide", "design": {"channel": "GaN", "host": "Ga", "guest": "La", "share": 0.3, "nitrogen": 0.1}, "what": "one periodic stack of amorphous Ga₀.₇La₀.₃O₁.₂₉N₀.₁₄ and GaN(0001), with two interfaces", "formula": "Ga155La15H18N128O72", "method": "Quenched from the melt with the learned potential PET-MAD, and partly relaxed in r²SCAN with the channel's inner planes held. The barriers use this stack's line-up, HSE06 edges for the channel, and dielectric-dependent PBE0 edges for the vibrating glass. The channel is two mirrored halves, whose backs are capped with hydrogen and face each other across a gap.", "check_against_measurements": {"summary": "Barriers for holes were compared with 18 photoemission values from three groups, mostly of simple oxides on GaN. A change of insulator within one group's values was 0.63 eV off, against 1.03 eV for predicting no change, but among the metal oxides alone it was hardly better than predicting no change. Barriers for electrons failed the same check (1.6 eV off, no better than no change), and oxynitrides, the interface's own dipole and the other properties are unchecked.", "properties": {"barrier for holes": {"bar": "missed, with an error in a change of 0.63 eV, where 0.5 was allowed and predicting no change gives 1.03", "least_change_taken_as_resolved": "0.65 eV"}}, "failed": {"barrier for electrons": "an error in a change of 1.63 eV, against a bar of 0.50 and 1.60 for predicting no change"}}, "known_limit": "Against 12 measured cases on GaN and SiC, ten of this method's conduction edges were within about 0.8 eV, as often high as low. MgO's was about 3 eV too low, and that of an oxide of Al and Ti 1.5 eV too high. So a change in the barrier for electrons between insulators was no better than predicting none.", "caveats": ["By our own rule, a cell is partly crystallised if its cations' strongest Bragg peak is over half a perfect crystal's. Glassy ones have 0.15 to 0.4 of it, and some lie between.", "The hybrid's gaps of these glasses can miss those of real films by about 2 eV either way. Silica's is 9.9 eV against a measured 8.9 (Afanas'ev and Stesmans, 2000), and MgO's barriers on GaN are 2.3 eV for holes and 0.1 for electrons, against a measured 1.2 and 2.8 (Supardan and colleagues, 2019)."], "against_photoemission": "This very pair wasn't compared. In the check's Ga₂O₃ on GaN, the insulator's conduction edge over the channel's valence edge is 0.38 eV below one group's measured value, and the barrier for holes is within 0.1 eV of one group's measured value. Nitrogen moves the valence edge, and this design may miss by another amount.", "quench_ps": 13.8, "partly_crystallised": false, "strongest_bragg_peak_of_the_cations": 0.233, "barriers_ev": {"electrons": 1.076, "holes": 0.426}, "r2scan_gap_at_one_k_point_ev": 1.388, "largest_force_left_ev_angstrom": 0.141, "structure_from_learned_potential": {"lattice_angstrom": [[9.567, 5.524, 0.0], [-9.567, 5.524, 0.0], [0.0, 0.0, 47.584]], "sites_fractional": [["Ga", 0.004, 0.4975, 0.5925], ["Ga", 0.1738, 0.8375, 0.5927], ["Ga", 0.0, 0.997, 0.5895], ["Ga", 0.1679, 0.331, 0.5882], ["Ga", 0.332, 0.6615, 0.5899], ["Ga", 0.336, 0.1676, 0.5872], ["Ga", 0.5072, 0.5006, 0.5898], ["Ga", 0.6685, 0.8297, 0.5875], ["Ga", 0.5036, 0.9975, 0.5889], ["Ga", 0.6715, 0.3321, 0.5883], ["Ga", 0.8373, 0.6639, 0.5906], ["Ga", 0.8362, 0.165, 0.5882], ["N", 0.1674, 0.667, 0.5777], ["N", 0.3378, 0.9998, 0.5764], ["N", 0.166, 0.1632, 0.5754], ["N", 0.3382, 0.4969, 0.5762], ["N", 0.4992, 0.8287, 0.5761], ["N", 0.5053, 0.3347, 0.5761], ["N", 0.6722, 0.6651, 0.5758], ["N", 0.8353, 0.9982, 0.5756], ["N", 0.6682, 0.1645, 0.5755], ["N", 0.8392, 0.4994, 0.5766], ["N", 0.004, 0.8316, 0.5776], ["N", 0.0019, 0.3327, 0.5759], ["Ga", 0.1661, 0.6667, 0.5361], ["Ga", 0.3333, 0.9989, 0.5352], ["Ga", 0.166, 0.166, 0.5346], ["Ga", 0.3343, 0.4998, 0.5351], ["Ga", 0.4993, 0.8324, 0.5349], ["Ga", 0.501, 0.3341, 0.5348], ["Ga", 0.6677, 0.6661, 0.5348], ["Ga", 0.8341, 0.0001, 0.5347], ["Ga", 0.6666, 0.1663, 0.5346], ["Ga", 0.8351, 0.5005, 0.5355], ["Ga", 0.0009, 0.8329, 0.5359], ["Ga", 0.0001, 0.3341, 0.535], ["N", 0.0, 0.5, 0.5216], ["N", 0.1667, 0.8333, 0.5216], ["N", 0.0, 0.0, 0.5216], ["N", 0.1667, 0.3333, 0.5216], ["N", 0.3333, 0.6667, 0.5216], ["N", 0.3333, 0.1667, 0.5216], ["N", 0.5, 0.5, 0.5216], ["N", 0.6667, 0.8333, 0.5216], ["N", 0.5, 0.0, 0.5216], ["N", 0.6667, 0.3333, 0.5216], ["N", 0.8333, 0.6667, 0.5216], ["N", 0.8333, 0.1667, 0.5216], ["Ga", 0.0, 0.5, 0.4805], ["Ga", 0.1667, 0.8333, 0.4805], ["Ga", 0.0, 0.0, 0.4805], ["Ga", 0.1667, 0.3333, 0.4805], ["Ga", 0.3333, 0.6667, 0.4805], ["Ga", 0.3333, 0.1667, 0.4805], ["Ga", 0.5, 0.5, 0.4805], ["Ga", 0.6667, 0.8333, 0.4805], ["Ga", 0.5, 0.0, 0.4805], ["Ga", 0.6667, 0.3333, 0.4805], ["Ga", 0.8333, 0.6667, 0.4805], ["Ga", 0.8333, 0.1667, 0.4805], ["N", 0.1667, 0.6667, 0.467], ["N", 0.3333, 1.0, 0.467], ["N", 0.1667, 0.1667, 0.467], ["N", 0.3333, 0.5, 0.467], ["N", 0.5, 0.8333, 0.467], ["N", 0.5, 0.3333, 0.467], ["N", 0.6667, 0.6667, 0.467], ["N", 0.8333, 1.0, 0.467], ["N", 0.6667, 0.1667, 0.467], ["N", 0.8333, 0.5, 0.467], ["N", 0.0, 0.8333, 0.467], ["N", 1.0, 0.3333, 0.467], ["Ga", 0.1667, 0.6667, 0.4259], ["Ga", 0.3333, 1.0, 0.4259], ["Ga", 0.1667, 0.1667, 0.4259], ["Ga", 0.3333, 0.5, 0.4259], ["Ga", 0.5, 0.8333, 0.4259], ["Ga", 0.5, 0.3333, 0.4259], ["Ga", 0.6667, 0.6667, 0.4259], ["Ga", 0.8333, 1.0, 0.4259], ["Ga", 0.6667, 0.1667, 0.4259], ["Ga", 0.8333, 0.5, 0.4259], ["Ga", 0.0, 0.8333, 0.4259], ["Ga", 1.0, 0.3333, 0.4259], ["N", 0.0, 0.5, 0.4125], ["N", 0.1667, 0.8333, 0.4125], ["N", 0.0, 0.0, 0.4125], ["N", 0.1667, 0.3333, 0.4125], ["N", 0.3333, 0.6667, 0.4125], ["N", 0.3333, 0.1667, 0.4125], ["N", 0.5, 0.5, 0.4125], ["N", 0.6667, 0.8333, 0.4125], ["N", 0.5, 0.0, 0.4125], ["N", 0.6667, 0.3333, 0.4125], ["N", 0.8333, 0.6667, 0.4125], ["N", 0.8333, 0.1667, 0.4125], ["Ga", 0.0, 0.5, 0.3713], ["Ga", 0.1667, 0.8333, 0.3713], ["Ga", 0.0, 0.0, 0.3713], ["Ga", 0.1667, 0.3333, 0.3713], ["Ga", 0.3333, 0.6667, 0.3713], ["Ga", 0.3333, 0.1667, 0.3713], ["Ga", 0.5, 0.5, 0.3713], ["Ga", 0.6667, 0.8333, 0.3713], ["Ga", 0.5, 0.0, 0.3713], ["Ga", 0.6667, 0.3333, 0.3713], ["Ga", 0.8333, 0.6667, 0.3713], ["Ga", 0.8333, 0.1667, 0.3713], ["N", 0.1667, 0.6667, 0.3579], ["N", 0.3333, 1.0, 0.3579], ["N", 0.1667, 0.1667, 0.3579], ["N", 0.3333, 0.5, 0.3579], ["N", 0.5, 0.8333, 0.3579], ["N", 0.5, 0.3333, 0.3579], ["N", 0.6667, 0.6667, 0.3579], ["N", 0.8333, 1.0, 0.3579], ["N", 0.6667, 0.1667, 0.3579], ["N", 0.8333, 0.5, 0.3579], ["N", 0.0, 0.8333, 0.3579], ["N", 1.0, 0.3333, 0.3579], ["H", 0.3333, 1.0, 0.3364], ["H", 0.1667, 0.1667, 0.3364], ["H", 0.3333, 0.5, 0.3364], ["H", 0.5, 0.8333, 0.3364], ["H", 0.6667, 0.6667, 0.3364], ["H", 0.6667, 0.1667, 0.3364], ["H", 0.8333, 0.5, 0.3364], ["H", 0.0, 0.8333, 0.3364], ["H", 1.0, 0.3333, 0.3364], ["Ga", 0.0007, 0.5049, 0.9984], ["Ga", 0.1667, 0.8354, 0.0004], ["Ga", 0.9968, 0.9988, 0.0012], ["Ga", 0.1637, 0.3296, 0.001], ["Ga", 0.3294, 0.6636, 0.9984], ["Ga", 0.3327, 0.1687, 0.004], ["Ga", 0.4949, 0.5009, 0.0021], ["Ga", 0.6659, 0.8374, 0.0006], ["Ga", 0.5006, 0.0011, 0.0041], ["Ga", 0.666, 0.3369, 0.002], ["Ga", 0.827, 0.6686, 0.9969], ["Ga", 0.8333, 0.1704, 0.0002], ["N", 0.1663, 0.6677, 0.0127], ["N", 0.3329, 0.0006, 0.015], ["N", 0.1635, 0.1649, 0.015], ["N", 0.328, 0.499, 0.0139], ["N", 0.4959, 0.8296, 0.0133], ["N", 0.5002, 0.3364, 0.0146], ["N", 0.6645, 0.6694, 0.013], ["N", 0.8317, 0.004, 0.0139], ["N", 0.6681, 0.1709, 0.0144], ["N", 0.8341, 0.5067, 0.0126], ["N", 0.9954, 0.8289, 0.0124], ["N", 0.9991, 0.3365, 0.0126], ["Ga", 0.1668, 0.6665, 0.0541], ["Ga", 0.3326, 0.9994, 0.0557], ["Ga", 0.1657, 0.1665, 0.0555], ["Ga", 0.3324, 0.5001, 0.0548], ["Ga", 0.4991, 0.8314, 0.0548], ["Ga", 0.5006, 0.334, 0.0556], ["Ga", 0.6677, 0.6675, 0.0545], ["Ga", 0.8333, 0.0008, 0.0548], ["Ga", 0.6678, 0.1678, 0.0554], ["Ga", 0.8346, 0.5023, 0.0541], ["Ga", 0.9989, 0.8319, 0.0541], ["Ga", 0.9999, 0.3341, 0.0543], ["N", 0.0, 0.5, 0.068], ["N", 0.1667, 0.8333, 0.068], ["N", 0.0, 0.0, 0.068], ["N", 0.1667, 0.3333, 0.068], ["N", 0.3333, 0.6667, 0.068], ["N", 0.3333, 0.1667, 0.068], ["N", 0.5, 0.5, 0.068], ["N", 0.6667, 0.8333, 0.068], ["N", 0.5, 0.0, 0.068], ["N", 0.6667, 0.3333, 0.068], ["N", 0.8333, 0.6667, 0.068], ["N", 0.8333, 0.1667, 0.068], ["Ga", 0.0, 0.5, 0.1092], ["Ga", 0.1667, 0.8333, 0.1092], ["Ga", 0.0, 0.0, 0.1092], ["Ga", 0.1667, 0.3333, 0.1092], ["Ga", 0.3333, 0.6667, 0.1092], ["Ga", 0.3333, 0.1667, 0.1092], ["Ga", 0.5, 0.5, 0.1092], ["Ga", 0.6667, 0.8333, 0.1092], ["Ga", 0.5, 0.0, 0.1092], ["Ga", 0.6667, 0.3333, 0.1092], ["Ga", 0.8333, 0.6667, 0.1092], ["Ga", 0.8333, 0.1667, 0.1092], ["N", 0.1667, 0.6667, 0.1226], ["N", 0.3333, 1.0, 0.1226], ["N", 0.1667, 0.1667, 0.1226], ["N", 0.3333, 0.5, 0.1226], ["N", 0.5, 0.8333, 0.1226], ["N", 0.5, 0.3333, 0.1226], ["N", 0.6667, 0.6667, 0.1226], ["N", 0.8333, 1.0, 0.1226], ["N", 0.6667, 0.1667, 0.1226], ["N", 0.8333, 0.5, 0.1226], ["N", 0.0, 0.8333, 0.1226], ["N", 1.0, 0.3333, 0.1226], ["Ga", 0.1667, 0.6667, 0.1637], ["Ga", 0.3333, 1.0, 0.1637], ["Ga", 0.1667, 0.1667, 0.1637], ["Ga", 0.3333, 0.5, 0.1637], ["Ga", 0.5, 0.8333, 0.1637], ["Ga", 0.5, 0.3333, 0.1637], ["Ga", 0.6667, 0.6667, 0.1637], ["Ga", 0.8333, 1.0, 0.1637], ["Ga", 0.6667, 0.1667, 0.1637], ["Ga", 0.8333, 0.5, 0.1637], ["Ga", 0.0, 0.8333, 0.1637], ["Ga", 1.0, 0.3333, 0.1637], ["N", 0.0, 0.5, 0.1772], ["N", 0.1667, 0.8333, 0.1772], ["N", 0.0, 0.0, 0.1772], ["N", 0.1667, 0.3333, 0.1772], ["N", 0.3333, 0.6667, 0.1772], ["N", 0.3333, 0.1667, 0.1772], ["N", 0.5, 0.5, 0.1772], ["N", 0.6667, 0.8333, 0.1772], ["N", 0.5, 0.0, 0.1772], ["N", 0.6667, 0.3333, 0.1772], ["N", 0.8333, 0.6667, 0.1772], ["N", 0.8333, 0.1667, 0.1772], ["Ga", 0.0, 0.5, 0.2183], ["Ga", 0.1667, 0.8333, 0.2183], ["Ga", 0.0, 0.0, 0.2183], ["Ga", 0.1667, 0.3333, 0.2183], ["Ga", 0.3333, 0.6667, 0.2183], ["Ga", 0.3333, 0.1667, 0.2183], ["Ga", 0.5, 0.5, 0.2183], ["Ga", 0.6667, 0.8333, 0.2183], ["Ga", 0.5, 0.0, 0.2183], ["Ga", 0.6667, 0.3333, 0.2183], ["Ga", 0.8333, 0.6667, 0.2183], ["Ga", 0.8333, 0.1667, 0.2183], ["N", 0.1667, 0.6667, 0.2318], ["N", 0.3333, 1.0, 0.2318], ["N", 0.1667, 0.1667, 0.2318], ["N", 0.3333, 0.5, 0.2318], ["N", 0.5, 0.8333, 0.2318], ["N", 0.5, 0.3333, 0.2318], ["N", 0.6667, 0.6667, 0.2318], ["N", 0.8333, 1.0, 0.2318], ["N", 0.6667, 0.1667, 0.2318], ["N", 0.8333, 0.5, 0.2318], ["N", 0.0, 0.8333, 0.2318], ["N", 1.0, 0.3333, 0.2318], ["H", 0.3333, 1.0, 0.2532], ["H", 0.1667, 0.1667, 0.2532], ["H", 0.3333, 0.5, 0.2532], ["H", 0.5, 0.8333, 0.2532], ["H", 0.6667, 0.6667, 0.2532], ["H", 0.6667, 0.1667, 0.2532], ["H", 0.8333, 0.5, 0.2532], ["H", 0.0, 0.8333, 0.2532], ["H", 1.0, 0.3333, 0.2532], ["O", 0.6825, 0.3352, 0.6279], ["Ga", 0.2715, 0.5468, 0.8803], ["O", 0.3624, 0.8983, 0.6939], ["N", 0.2638, 0.9971, 0.8125], ["Ga", 0.6218, 0.479, 0.9443], ["O", 0.5153, 0.7727, 0.671], ["O", 0.575, 0.1999, 0.7839], ["O", 0.5396, 0.3365, 0.6748], ["O", 0.0042, 0.0036, 0.6291], ["O", 0.3129, 0.3345, 0.8162], ["O", 0.1892, 0.5895, 0.7805], ["Ga", 0.0782, 0.4494, 0.7124], ["O", 0.998, 0.9987, 0.9631], ["La", 0.0655, 0.2836, 0.8226], ["Ga", 0.7085, 0.3492, 0.8089], ["O", 0.1007, 0.5436, 0.8908], ["La", 0.5824, 0.1937, 0.8858], ["Ga", 0.1652, 0.1595, 0.6404], ["O", 0.8701, 0.9662, 0.9113], ["O", 0.4761, 0.5025, 0.8656], ["O", 0.0301, 0.7126, 0.7739], ["Ga", 0.6808, 0.3414, 0.6983], ["Ga", 0.6648, 0.9829, 0.6423], ["Ga", 0.3628, 0.3217, 0.8934], ["O", 0.7605, 0.9999, 0.8034], ["O", 0.96, 0.1934, 0.8642], ["La", 0.0502, 0.6829, 0.6609], ["N", 0.5464, 0.6653, 0.8063], ["La", 0.8987, 0.5297, 0.87], ["O", 0.3278, 0.1768, 0.6257], ["O", 0.2628, 0.5317, 0.8419], ["O", 0.1953, 0.8593, 0.6315], ["O", 0.9541, 0.0735, 0.7131], ["N", 0.5656, 0.405, 0.9085], ["La", 0.9932, 0.2244, 0.9079], ["Ga", 0.6282, 0.5796, 0.8887], ["O", 0.6761, 0.3603, 0.9627], ["O", 0.683, 0.8752, 0.9619], ["O", 0.5456, 0.5271, 0.6299], ["La", 0.4014, 0.072, 0.6575], ["O", 0.8794, 0.3657, 0.7961], ["Ga", 0.4583, 0.6146, 0.6475], ["O", 0.0293, 0.3274, 0.6797], ["N", 0.3656, 0.1822, 0.8672], ["O", 0.4694, 0.9093, 0.8178], ["O", 0.6913, 0.4875, 0.7923], ["Ga", 0.3221, 0.4805, 0.9447], ["O", 0.6591, 0.8622, 0.8576], ["O", 0.3786, 0.7449, 0.8875], ["O", 0.6708, 0.8322, 0.6264], ["Ga", 0.2362, 0.0282, 0.8909], ["O", 0.5067, 0.1801, 0.7224], ["O", 0.2028, 0.4011, 0.7313], ["Ga", 0.7837, 0.8231, 0.9363], ["Ga", 0.606, 0.8555, 0.8195], ["O", 0.8064, 0.7693, 0.7656], ["Ga", 0.4609, 0.9923, 0.7266], ["N", 0.0048, 0.4753, 0.6327], ["La", 0.8992, 0.9183, 0.8623], ["O", 0.6174, 0.7145, 0.9125], ["O", 0.6263, 0.0042, 0.9088], ["O", 0.0108, 0.1718, 0.7769], ["O", 0.143, 0.8397, 0.8812], ["Ga", 0.8354, 0.3184, 0.6436], ["O", 0.6358, 0.9919, 0.7269], ["N", 0.3576, 0.8962, 0.758], ["O", 0.5101, 0.0141, 0.9649], ["Ga", 0.4217, 0.5164, 0.8302], ["O", 0.7475, 0.24, 0.6787], ["O", 0.3324, 0.4712, 0.6706], ["La", 0.8331, 0.8303, 0.6607], ["Ga", 0.1609, 0.137, 0.9479], ["La", 0.3637, 0.3412, 0.7039], ["Ga", 0.5641, 0.3178, 0.7547], ["Ga", 0.5726, 0.8326, 0.8915], ["O", 0.7304, 0.4115, 0.7345], ["O", 0.327, 0.1578, 0.9649], ["O", 0.3708, 0.0081, 0.9135], ["O", 0.8331, 0.6523, 0.6302], ["O", 0.3177, 0.6211, 0.6279], ["O", 0.777, 0.6656, 0.9568], ["La", 0.7733, 0.1327, 0.7674], ["Ga", 0.6598, 0.0159, 0.946], ["O", 0.1568, 0.3106, 0.6272], ["O", 0.4786, 0.4886, 0.9631], ["O", 0.7067, 0.3311, 0.847], ["O", 0.9917, 0.505, 0.9593], ["O", 0.7545, 0.996, 0.6762], ["La", 0.3883, 0.5705, 0.7634], ["Ga", 0.1891, 0.728, 0.7548], ["O", 0.8143, 0.6753, 0.8814], ["O", 0.0737, 0.606, 0.7266], ["O", 0.8673, 0.7863, 0.8221], ["O", 0.1849, 0.1237, 0.7368], ["Ga", 0.8297, 0.3593, 0.9456], ["O", 0.0354, 0.6093, 0.8308], ["Ga", 0.2838, 0.1581, 0.831], ["O", 0.72, 0.7449, 0.7041], ["Ga", 0.013, 0.5567, 0.7938], ["O", 0.3148, 0.6332, 0.9595], ["O", 0.8123, 0.3293, 0.9083], ["O", 0.8122, 0.1534, 0.6273], ["Ga", 0.3554, 0.7265, 0.6921], ["O", 0.5176, 0.9964, 0.6285], ["O", 0.175, 0.311, 0.9621], ["Ga", 0.0885, 0.0206, 0.7058], ["Ga", 0.7213, 0.6693, 0.7981], ["La", 0.2525, 0.7953, 0.8418], ["O", 0.4702, 0.4137, 0.749], ["La", 0.2048, 0.7187, 0.9237], ["Ga", 0.6276, 0.8409, 0.7071], ["O", 0.9231, 0.2783, 0.7297], ["O", 0.1852, 0.5914, 0.6808], ["O", 0.4417, 0.7042, 0.7238], ["O", 0.7994, 0.5286, 0.6796], ["Ga", 0.3586, 0.0222, 0.9507], ["Ga", 0.6729, 0.4783, 0.6477], ["Ga", 0.8677, 0.1699, 0.6948], ["La", 0.8514, 0.6584, 0.7308], ["N", 0.1832, 0.1453, 0.9096], ["Ga", 0.0714, 0.213, 0.7407], ["O", 0.0135, 0.8398, 0.695], ["Ga", 0.1589, 0.4521, 0.6505], ["Ga", 0.4065, 0.0012, 0.7913], ["N", 0.2737, 0.4274, 0.9075], ["La", 0.0272, 0.9414, 0.7889], ["O", 0.8136, 0.1847, 0.9599], ["O", 0.2032, 0.8554, 0.9622], ["O", 0.2087, 0.1294, 0.6767], ["O", 0.0821, 0.0811, 0.8309]]}, "structure_after_r2scan": {"lattice_angstrom": [[9.567, 5.524, 0.0], [-9.567, 5.524, 0.0], [0.0, 0.0, 47.584]], "sites_fractional": [["Ga", 0.0034, 0.4979, 0.5925], ["Ga", 0.1726, 0.8358, 0.5927], ["Ga", 0.0001, 0.9971, 0.5897], ["Ga", 0.1669, 0.3295, 0.588], ["Ga", 0.3316, 0.6594, 0.5904], ["Ga", 0.336, 0.1668, 0.5876], ["Ga", 0.5072, 0.5006, 0.5897], ["Ga", 0.6692, 0.8311, 0.5872], ["Ga", 0.502, 0.997, 0.589], ["Ga", 0.6715, 0.3317, 0.5889], ["Ga", 0.8368, 0.6638, 0.5909], ["Ga", 0.8369, 0.1665, 0.5884], ["N", 0.1683, 0.6663, 0.5776], ["N", 0.3368, 0.9991, 0.5763], ["N", 0.1665, 0.1626, 0.5753], ["N", 0.3378, 0.4956, 0.5761], ["N", 0.4982, 0.8278, 0.5763], ["N", 0.5054, 0.3343, 0.5762], ["N", 0.6722, 0.6656, 0.5757], ["N", 0.8365, 0.0001, 0.5754], ["N", 0.6679, 0.1643, 0.5755], ["N", 0.8382, 0.4995, 0.5766], ["N", 0.003, 0.8312, 0.5774], ["N", 0.0022, 0.3332, 0.5757], ["Ga", 0.1663, 0.6666, 0.5363], ["Ga", 0.3331, 0.9988, 0.5353], ["Ga", 0.166, 0.1659, 0.5347], ["Ga", 0.3343, 0.4997, 0.5352], ["Ga", 0.4989, 0.8322, 0.5352], ["Ga", 0.5011, 0.334, 0.5351], ["Ga", 0.6679, 0.6662, 0.535], ["Ga", 0.8345, 0.0007, 0.5348], ["Ga", 0.6666, 0.1665, 0.5349], ["Ga", 0.8349, 0.5006, 0.5357], ["Ga", 0.0006, 0.8327, 0.536], ["Ga", 0.0001, 0.3342, 0.5351], ["N", 0.0, 0.5, 0.5216], ["N", 0.1667, 0.8333, 0.5216], ["N", 0.0, 0.0, 0.5216], ["N", 0.1667, 0.3333, 0.5216], ["N", 0.3333, 0.6667, 0.5216], ["N", 0.3333, 0.1667, 0.5216], ["N", 0.5, 0.5, 0.5216], ["N", 0.6667, 0.8333, 0.5216], ["N", 0.5, 0.0, 0.5216], ["N", 0.6667, 0.3333, 0.5216], ["N", 0.8333, 0.6667, 0.5216], ["N", 0.8333, 0.1667, 0.5216], ["Ga", 0.0, 0.5, 0.4805], ["Ga", 0.1667, 0.8333, 0.4805], ["Ga", 0.0, 0.0, 0.4805], ["Ga", 0.1667, 0.3333, 0.4805], ["Ga", 0.3333, 0.6667, 0.4805], ["Ga", 0.3333, 0.1667, 0.4805], ["Ga", 0.5, 0.5, 0.4805], ["Ga", 0.6667, 0.8333, 0.4805], ["Ga", 0.5, 0.0, 0.4805], ["Ga", 0.6667, 0.3333, 0.4805], ["Ga", 0.8333, 0.6667, 0.4805], ["Ga", 0.8333, 0.1667, 0.4805], ["N", 0.1667, 0.6667, 0.467], ["N", 0.3333, 1.0, 0.467], ["N", 0.1667, 0.1667, 0.467], ["N", 0.3333, 0.5, 0.467], ["N", 0.5, 0.8333, 0.467], ["N", 0.5, 0.3333, 0.467], ["N", 0.6667, 0.6667, 0.467], ["N", 0.8333, 1.0, 0.467], ["N", 0.6667, 0.1667, 0.467], ["N", 0.8333, 0.5, 0.467], ["N", 0.0, 0.8333, 0.467], ["N", 1.0, 0.3333, 0.467], ["Ga", 0.1667, 0.6667, 0.4259], ["Ga", 0.3333, 1.0, 0.4259], ["Ga", 0.1667, 0.1667, 0.4259], ["Ga", 0.3333, 0.5, 0.4259], ["Ga", 0.5, 0.8333, 0.4259], ["Ga", 0.5, 0.3333, 0.4259], ["Ga", 0.6667, 0.6667, 0.4259], ["Ga", 0.8333, 1.0, 0.4259], ["Ga", 0.6667, 0.1667, 0.4259], ["Ga", 0.8333, 0.5, 0.4259], ["Ga", 0.0, 0.8333, 0.4259], ["Ga", 1.0, 0.3333, 0.4259], ["N", 0.0, 0.5, 0.4125], ["N", 0.1667, 0.8333, 0.4125], ["N", 0.0, 0.0, 0.4125], ["N", 0.1667, 0.3333, 0.4125], ["N", 0.3333, 0.6667, 0.4125], ["N", 0.3333, 0.1667, 0.4125], ["N", 0.5, 0.5, 0.4125], ["N", 0.6667, 0.8333, 0.4125], ["N", 0.5, 0.0, 0.4125], ["N", 0.6667, 0.3333, 0.4125], ["N", 0.8333, 0.6667, 0.4125], ["N", 0.8333, 0.1667, 0.4125], ["Ga", 0.0, 0.5, 0.3713], ["Ga", 0.1667, 0.8333, 0.3713], ["Ga", 0.0, 0.0, 0.3713], ["Ga", 0.1667, 0.3333, 0.3713], ["Ga", 0.3333, 0.6667, 0.3713], ["Ga", 0.3333, 0.1667, 0.3713], ["Ga", 0.5, 0.5, 0.3713], ["Ga", 0.6667, 0.8333, 0.3713], ["Ga", 0.5, 0.0, 0.3713], ["Ga", 0.6667, 0.3333, 0.3713], ["Ga", 0.8333, 0.6667, 0.3713], ["Ga", 0.8333, 0.1667, 0.3713], ["N", 0.1667, 0.6667, 0.3579], ["N", 0.3333, 1.0, 0.3579], ["N", 0.1667, 0.1667, 0.3579], ["N", 0.3333, 0.5, 0.3579], ["N", 0.5, 0.8333, 0.3579], ["N", 0.5, 0.3333, 0.3579], ["N", 0.6667, 0.6667, 0.3579], ["N", 0.8333, 1.0, 0.3579], ["N", 0.6667, 0.1667, 0.3579], ["N", 0.8333, 0.5, 0.3579], ["N", 0.0, 0.8333, 0.3579], ["N", 1.0, 0.3333, 0.3579], ["H", 0.3333, 1.0, 0.3364], ["H", 0.1667, 0.1667, 0.3364], ["H", 0.3333, 0.5, 0.3364], ["H", 0.5, 0.8333, 0.3364], ["H", 0.6667, 0.6667, 0.3364], ["H", 0.6667, 0.1667, 0.3364], ["H", 0.8333, 0.5, 0.3364], ["H", 0.0, 0.8333, 0.3364], ["H", 1.0, 0.3333, 0.3364], ["Ga", 0.9995, 0.5055, 0.9981], ["Ga", 0.1653, 0.8357, 0.0002], ["Ga", 0.9964, 0.9999, 0.0007], ["Ga", 0.1631, 0.3307, 0.0005], ["Ga", 0.3282, 0.6645, 0.9978], ["Ga", 0.3317, 0.1696, 0.0034], ["Ga", 0.4932, 0.5017, 0.0015], ["Ga", 0.6647, 0.8379, 0.0002], ["Ga", 0.4997, 0.0021, 0.0034], ["Ga", 0.6645, 0.3372, 0.0017], ["Ga", 0.8254, 0.6689, 0.9962], ["Ga", 0.8325, 0.1708, 0.9996], ["N", 0.1654, 0.6682, 0.0127], ["N", 0.3322, 0.0017, 0.0149], ["N", 0.1633, 0.1663, 0.0149], ["N", 0.3272, 0.5002, 0.0138], ["N", 0.4949, 0.8307, 0.0132], ["N", 0.4991, 0.3375, 0.0145], ["N", 0.6635, 0.67, 0.0128], ["N", 0.8309, 0.0045, 0.0137], ["N", 0.6675, 0.1715, 0.0143], ["N", 0.8328, 0.5071, 0.0125], ["N", 0.9939, 0.8294, 0.0124], ["N", 0.9982, 0.3368, 0.0124], ["Ga", 0.1667, 0.6664, 0.0539], ["Ga", 0.3326, 0.9996, 0.0554], ["Ga", 0.1657, 0.1667, 0.0553], ["Ga", 0.3322, 0.5003, 0.0546], ["Ga", 0.4989, 0.8315, 0.0544], ["Ga", 0.5003, 0.3342, 0.0553], ["Ga", 0.6674, 0.6675, 0.0541], ["Ga", 0.8331, 0.001, 0.0546], ["Ga", 0.6677, 0.1678, 0.0551], ["Ga", 0.8344, 0.5025, 0.0538], ["Ga", 0.9985, 0.8318, 0.0539], ["Ga", 0.9997, 0.3341, 0.054], ["N", 0.0, 0.5, 0.068], ["N", 0.1667, 0.8333, 0.068], ["N", 0.0, 0.0, 0.068], ["N", 0.1667, 0.3333, 0.068], ["N", 0.3333, 0.6667, 0.068], ["N", 0.3333, 0.1667, 0.068], ["N", 0.5, 0.5, 0.068], ["N", 0.6667, 0.8333, 0.068], ["N", 0.5, 0.0, 0.068], ["N", 0.6667, 0.3333, 0.068], ["N", 0.8333, 0.6667, 0.068], ["N", 0.8333, 0.1667, 0.068], ["Ga", 0.0, 0.5, 0.1092], ["Ga", 0.1667, 0.8333, 0.1092], ["Ga", 0.0, 0.0, 0.1092], ["Ga", 0.1667, 0.3333, 0.1092], ["Ga", 0.3333, 0.6667, 0.1092], ["Ga", 0.3333, 0.1667, 0.1092], ["Ga", 0.5, 0.5, 0.1092], ["Ga", 0.6667, 0.8333, 0.1092], ["Ga", 0.5, 0.0, 0.1092], ["Ga", 0.6667, 0.3333, 0.1092], ["Ga", 0.8333, 0.6667, 0.1092], ["Ga", 0.8333, 0.1667, 0.1092], ["N", 0.1667, 0.6667, 0.1226], ["N", 0.3333, 1.0, 0.1226], ["N", 0.1667, 0.1667, 0.1226], ["N", 0.3333, 0.5, 0.1226], ["N", 0.5, 0.8333, 0.1226], ["N", 0.5, 0.3333, 0.1226], ["N", 0.6667, 0.6667, 0.1226], ["N", 0.8333, 1.0, 0.1226], ["N", 0.6667, 0.1667, 0.1226], ["N", 0.8333, 0.5, 0.1226], ["N", 0.0, 0.8333, 0.1226], ["N", 1.0, 0.3333, 0.1226], ["Ga", 0.1667, 0.6667, 0.1637], ["Ga", 0.3333, 1.0, 0.1637], ["Ga", 0.1667, 0.1667, 0.1637], ["Ga", 0.3333, 0.5, 0.1637], ["Ga", 0.5, 0.8333, 0.1637], ["Ga", 0.5, 0.3333, 0.1637], ["Ga", 0.6667, 0.6667, 0.1637], ["Ga", 0.8333, 1.0, 0.1637], ["Ga", 0.6667, 0.1667, 0.1637], ["Ga", 0.8333, 0.5, 0.1637], ["Ga", 0.0, 0.8333, 0.1637], ["Ga", 1.0, 0.3333, 0.1637], ["N", 0.0, 0.5, 0.1772], ["N", 0.1667, 0.8333, 0.1772], ["N", 0.0, 0.0, 0.1772], ["N", 0.1667, 0.3333, 0.1772], ["N", 0.3333, 0.6667, 0.1772], ["N", 0.3333, 0.1667, 0.1772], ["N", 0.5, 0.5, 0.1772], ["N", 0.6667, 0.8333, 0.1772], ["N", 0.5, 0.0, 0.1772], ["N", 0.6667, 0.3333, 0.1772], ["N", 0.8333, 0.6667, 0.1772], ["N", 0.8333, 0.1667, 0.1772], ["Ga", 0.0, 0.5, 0.2183], ["Ga", 0.1667, 0.8333, 0.2183], ["Ga", 0.0, 0.0, 0.2183], ["Ga", 0.1667, 0.3333, 0.2183], ["Ga", 0.3333, 0.6667, 0.2183], ["Ga", 0.3333, 0.1667, 0.2183], ["Ga", 0.5, 0.5, 0.2183], ["Ga", 0.6667, 0.8333, 0.2183], ["Ga", 0.5, 0.0, 0.2183], ["Ga", 0.6667, 0.3333, 0.2183], ["Ga", 0.8333, 0.6667, 0.2183], ["Ga", 0.8333, 0.1667, 0.2183], ["N", 0.1667, 0.6667, 0.2318], ["N", 0.3333, 1.0, 0.2318], ["N", 0.1667, 0.1667, 0.2318], ["N", 0.3333, 0.5, 0.2318], ["N", 0.5, 0.8333, 0.2318], ["N", 0.5, 0.3333, 0.2318], ["N", 0.6667, 0.6667, 0.2318], ["N", 0.8333, 1.0, 0.2318], ["N", 0.6667, 0.1667, 0.2318], ["N", 0.8333, 0.5, 0.2318], ["N", 0.0, 0.8333, 0.2318], ["N", 1.0, 0.3333, 0.2318], ["H", 0.3333, 1.0, 0.2532], ["H", 0.1667, 0.1667, 0.2532], ["H", 0.3333, 0.5, 0.2532], ["H", 0.5, 0.8333, 0.2532], ["H", 0.6667, 0.6667, 0.2532], ["H", 0.6667, 0.1667, 0.2532], ["H", 0.8333, 0.5, 0.2532], ["H", 0.0, 0.8333, 0.2532], ["H", 1.0, 0.3333, 0.2532], ["O", 0.6835, 0.3365, 0.6281], ["Ga", 0.2617, 0.5462, 0.8798], ["O", 0.3545, 0.8834, 0.6912], ["N", 0.2501, 0.9913, 0.8114], ["Ga", 0.616, 0.4762, 0.944], ["O", 0.5102, 0.748, 0.6709], ["O", 0.5663, 0.2006, 0.7848], ["O", 0.537, 0.351, 0.6745], ["O", 0.0052, 0.0027, 0.629], ["O", 0.2999, 0.3277, 0.8156], ["O", 0.1775, 0.5892, 0.7795], ["Ga", 0.0658, 0.4433, 0.7115], ["O", 0.9987, 0.0013, 0.963], ["La", 0.0558, 0.278, 0.8218], ["Ga", 0.7035, 0.3395, 0.811], ["O", 0.0937, 0.5457, 0.8908], ["La", 0.5741, 0.1963, 0.8869], ["Ga", 0.1665, 0.1589, 0.641], ["O", 0.8592, 0.9641, 0.9114], ["O", 0.4688, 0.495, 0.8645], ["O", 0.0179, 0.7084, 0.7727], ["Ga", 0.6615, 0.329, 0.699], ["Ga", 0.666, 0.9888, 0.6414], ["Ga", 0.3534, 0.3184, 0.893], ["O", 0.746, 0.9894, 0.8022], ["O", 0.9534, 0.1921, 0.8642], ["La", 0.0551, 0.6845, 0.6621], ["N", 0.532, 0.6585, 0.8058], ["La", 0.8928, 0.5354, 0.871], ["O", 0.3272, 0.1738, 0.6259], ["O", 0.2504, 0.5253, 0.8415], ["O", 0.189, 0.8509, 0.631], ["O", 0.95, 0.0752, 0.7111], ["N", 0.5556, 0.4024, 0.9085], ["La", 0.9882, 0.225, 0.9076], ["Ga", 0.6151, 0.5762, 0.8887], ["O", 0.672, 0.3594, 0.9626], ["O", 0.6781, 0.8737, 0.9616], ["O", 0.546, 0.5257, 0.6292], ["La", 0.4114, 0.0811, 0.6595], ["O", 0.8715, 0.3638, 0.7957], ["Ga", 0.4429, 0.5875, 0.6488], ["O", 0.0012, 0.3226, 0.678], ["N", 0.3556, 0.1766, 0.8666], ["O", 0.4548, 0.903, 0.8159], ["O", 0.6759, 0.4771, 0.7943], ["Ga", 0.3183, 0.4818, 0.9438], ["O", 0.6458, 0.8579, 0.857], ["O", 0.3694, 0.7449, 0.8864], ["O", 0.6792, 0.844, 0.6255], ["Ga", 0.2261, 0.0251, 0.8908], ["O", 0.4848, 0.1603, 0.7118], ["O", 0.1897, 0.3937, 0.7301], ["Ga", 0.772, 0.8168, 0.9352], ["Ga", 0.5907, 0.8489, 0.8189], ["O", 0.7921, 0.7566, 0.765], ["Ga", 0.4501, 0.9858, 0.7238], ["N", 0.0036, 0.4772, 0.6322], ["La", 0.8862, 0.9148, 0.8618], ["O", 0.6037, 0.7116, 0.9123], ["O", 0.6181, 0.0041, 0.9086], ["O", 0.9956, 0.1654, 0.7762], ["O", 0.1294, 0.8365, 0.8808], ["Ga", 0.8385, 0.3217, 0.6456], ["O", 0.6284, 0.9898, 0.7262], ["N", 0.3419, 0.9008, 0.7554], ["O", 0.5088, 0.016, 0.9644], ["Ga", 0.4089, 0.5094, 0.8298], ["O", 0.7281, 0.2297, 0.6782], ["O", 0.3134, 0.4416, 0.6702], ["La", 0.8285, 0.8312, 0.6599], ["Ga", 0.1594, 0.1395, 0.9476], ["La", 0.3578, 0.327, 0.706], ["Ga", 0.5736, 0.3577, 0.7635], ["Ga", 0.5626, 0.8324, 0.8911], ["O", 0.7031, 0.4039, 0.7351], ["O", 0.3261, 0.1591, 0.9644], ["O", 0.3602, 0.0032, 0.9132], ["O", 0.8316, 0.6531, 0.6305], ["O", 0.3136, 0.609, 0.6279], ["O", 0.7739, 0.664, 0.9561], ["La", 0.7587, 0.1287, 0.7672], ["Ga", 0.658, 0.0155, 0.9454], ["O", 0.1472, 0.3024, 0.6266], ["O", 0.4749, 0.4895, 0.9627], ["O", 0.7037, 0.3302, 0.8485], ["O", 0.9885, 0.5043, 0.9592], ["O", 0.7389, 0.9893, 0.6763], ["La", 0.3727, 0.5687, 0.7632], ["Ga", 0.1779, 0.7271, 0.7534], ["O", 0.8021, 0.6753, 0.8823], ["O", 0.0641, 0.6039, 0.7249], ["O", 0.8533, 0.779, 0.822], ["O", 0.1712, 0.1154, 0.7375], ["Ga", 0.826, 0.359, 0.9457], ["O", 0.0228, 0.6066, 0.8305], ["Ga", 0.2709, 0.1509, 0.8306], ["O", 0.7215, 0.7464, 0.704], ["Ga", 0.0039, 0.5561, 0.7935], ["O", 0.3109, 0.6342, 0.9591], ["O", 0.8067, 0.3309, 0.9085], ["O", 0.8133, 0.1582, 0.6273], ["Ga", 0.353, 0.716, 0.6911], ["O", 0.5144, 0.9962, 0.6284], ["O", 0.1744, 0.3129, 0.9618], ["Ga", 0.0813, 0.0158, 0.7057], ["Ga", 0.7078, 0.6676, 0.7981], ["La", 0.241, 0.7944, 0.8413], ["O", 0.4542, 0.4135, 0.7517], ["La", 0.199, 0.7201, 0.9232], ["Ga", 0.6226, 0.8362, 0.7068], ["O", 0.9094, 0.2732, 0.7294], ["O", 0.1822, 0.5787, 0.6809], ["O", 0.439, 0.7042, 0.7239], ["O", 0.8021, 0.5209, 0.6802], ["Ga", 0.3551, 0.0217, 0.9505], ["Ga", 0.6763, 0.4796, 0.6483], ["Ga", 0.8482, 0.1619, 0.6953], ["La", 0.847, 0.6543, 0.7288], ["N", 0.1775, 0.1458, 0.9093], ["Ga", 0.059, 0.2072, 0.7401], ["O", 0.0078, 0.836, 0.6946], ["Ga", 0.1484, 0.4433, 0.65], ["Ga", 0.3928, 0.9986, 0.7897], ["N", 0.2681, 0.4283, 0.9068], ["La", 0.0132, 0.9353, 0.788], ["O", 0.8109, 0.1846, 0.9596], ["O", 0.2006, 0.8554, 0.9623], ["O", 0.2049, 0.1226, 0.677], ["O", 0.0685, 0.0748, 0.8302]]}, "definitions": "The barrier for holes is the channel's valence edge less the insulator's, and that for electrons is the insulator's conduction edge less the channel's. By our own rule, the glass's valence edge passes over one filled level for every 20 anions, which in oxides usually puts it 0.2 to 0.7 eV under the highest, and with nitrogen can put it further. Its conduction edge passes over up to as many empty levels that are spread over fewer than ten atoms.", "run_times": ["r²SCAN and HSE06 on the channel's crystal (4 atoms): 11 s on 16 vCPUs (Intel Xeon).", "melt, quench and vibrations of the glass with PET-MAD, 6 runs (114 atoms): 2,826 to 3,160 s each on 4 vCPUs (AMD EPYC).", "r²SCAN relaxation of the glass in the DFT code, 6 runs (114 atoms): 248 to 647 s each on 16 vCPUs (AMD EPYC, Intel Xeon).", "levels of the glass in the DFT code, once with HSE06 and twice with dielectric-dependent PBE0, 6 runs (114 atoms): 462 to 918 s each on 16 vCPUs (AMD EPYC, Intel Xeon).", "melt and quench of the insulator on the channel with PET-MAD, 10 runs (298 atoms): 1,394 to 3,611 s each on 16 vCPUs (AMD EPYC).", "r²SCAN relaxation of the stack in the DFT code, 10 runs (388 atoms): 368 to 933 s each on 16 vCPUs (AMD EPYC, Intel Xeon)."]}